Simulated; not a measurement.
{"formula": "Sr3GeP4", "space_group": "Pnma", "property": "effective masses", "method": {"name": "r²SCAN+rVV10 without spin–orbit coupling or phonons, as the bare bands' conductivity masses, averaged over each edge's carriers at 300 K", "program": "The DFT code and BoltzTraP2 26.3.1", "known_error": "In our tests against HSE06 with spin–orbit coupling, r²SCAN's mean masses were 8% off for the electrons of 12 semiconductors and 13% off for the holes of nine, which were mostly too light."}, "notes": ["A carrier's mass is the harmonic mean over directions.", "The distance to the next band is the least at one k-point, among the states within 0.1 eV of the edge.", "Coordinates of k are in the reciprocal axes of the conventional cell."], "caution": "The crystal's structure or ground state is in some doubt; see the notes after the results.", "values": {"electron_mass_mₑ": 0.42, "electron_masses_by_direction_mₑ": {"along b": 0.15, "along a": 3.3, "along c": 5.0}, "electron_density_of_states_mass_mₑ": 1.8, "effective_density_of_conduction_states_at_300_K_per_cm3": 6.1e+19, "conduction_bottom_at": "Γ", "distance_to_the_next_conduction_band_eV": 0.0, "hole_mass_mₑ": 0.39, "hole_masses_by_direction_mₑ": {"along b": 0.16, "along c": 1.0, "along a": 1.8}, "hole_density_of_states_mass_mₑ": 0.98, "effective_density_of_valence_states_at_300_K_per_cm3": 2.4e+19, "valence_top_at": "near k = (0.3, 0, 0)", "distance_to_the_next_valence_band_eV": 0.0}, "structure": {"cell": {"a": 8.114, "b": 10.301, "c": 9.528}, "sites": [["Sr", "4c", 0.1626, 0.25, 0.0862], ["Sr", "8d", 0.0461, 0.5493, 0.3116], ["Ge", "4c", 0.2692, 0.25, 0.5469], ["P", "4c", 0.0408, 0.25, 0.4022], ["P", "4c", 0.1975, 0.25, 0.776], ["P", "8d", 0.1235, 0.5406, 0.9669]], "relaxed_in": "r²SCAN+rVV10", "starting_structure": "a calculated one from the Alexandria database"}, "ground_state": {"method": "r²SCAN+rVV10", "program": "dft", "energy_above_hull_meV_per_atom": 75, "magnetic_order": "none"}, "notes_on_the_results": {"notes": ["The remaining notes are on the crystal's structure and ground state.", "At its size, the gap in r²SCAN+rVV10 is typically 20 to 40% too narrow, by our tests, and can be under half the real one."]}, "run_times": {"this_property": ["r²SCAN+rVV10 single point with band energies, 7 runs (32 atoms, 36 k-points): from 13 s (bands at 2 k-points) to 93 s (bands at 320 k-points) on 16 vCPUs (AMD EPYC), summing to 6.0 min.", "BoltzTraP2, band interpolation and Boltzmann transport (32 atoms, 8 bands, 613 irreducible k-points): 6 s on 4 vCPUs (AMD EPYC).", "Together these used 96 vCPU-minutes."]}}